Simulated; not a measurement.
{"series": "Quadrupole couplings: pairs of H in oxygen vacancies in amorphous In–Ga–Zn oxides in which Zn is 1/3 of the cations", "what_changes": "how much of the rest is Ga, in place of In, and the rate of cooling where the members' names differ in it", "about": "These values are gathered from the members' own records, and the series may have further members that aren't given here. A pair of members is compared in the methods that have both. The methods disagree on it if two put it in opposite orders, each by more than any stated margin, and it's otherwise too close to tell if one is within that margin. Signs are counted likewise. A percentage is null where the mean size is within the margin. Agreement between methods doesn't show that they're right.", "quantities": [{"quantity": "the mean over a film of the size of ²H's C_Q at a hydroxyl's H at charge +2, in MHz", "methods_and_checks": ["Plane-wave PAW DFT in VASP 6.6.1, with the potentials In_d, Ga_d_GW, Zn, O and H, at 450 eV, in a periodic amorphous cell of about 72 metal atoms, made self-consistent at the one k-point (¼, ¼, ¼). Each run begins with a rough one in PBEsol, which in a charged cell gives a BRMIX warning, as it starts from neutral atoms. Every run is a single point at a structure that r²SCAN relaxed in our DFT code, in a cell that a learned potential had quenched. A defect's structure is a minimum from a search about one site. It needn't be the lowest there, nor its charge the stable one. The cell has one defect for about 100 O, and a uniform background cancels any charge. Its O are matched to the perfect film's by the least movement, which also names any vacant site, and a distance from the defect is from the nearest of that site and its H. r²SCAN and LAK are meta-GGAs, and HSE06 is a screened hybrid. A quadrupole coupling, as NMR sees it, is C_Q = eQV_zz/h, where V_zz is the largest principal value in size of the electric field gradient at the nucleus, with the atoms at rest and no spin. η is that tensor's asymmetry, from 0 to 1, and near 1 the sign of C_Q means little. Q is 2.85783 for ²H, −25.58 for ¹⁷O, 772 for ¹¹⁵In, 107 for ⁷¹Ga and 122 for ⁶⁷Zn, in mb (Pyykkö, Mol. Phys. 116, 1328, 2018), the last good to 8%. The cores are frozen, so their polarisation is left out. The atoms described are any H, any hydroxyl's O, the nearest metal to any H on metal and, where electrons are trapped, the nearby metal or pair of metals whose spheres gain most s electrons in r²SCAN. Beside an H, those must also match the metals that hold the electrons in our DFT code. If that leaves no O or no metal, the most changed one is added, which is that within 4 Å whose 1s level the defect moves most, up or down. In, Ga and Zn count as bonded to O within 2.65, 2.35 and 2.5 Å, and to H within 2.45, 2.2 and 2.25, and H to O within 1.3. Against PySCF's r²SCAN with all electrons in 11 small molecules, the gradients at In, Ga and Zn were on average 10 to 12% too small with the usual potentials, and 2 to 4% with semicore ones, which free the next s and p shells. With either they were about 4% too small at O, and 3% too large at H. In four cells of amorphous InGaZnO₄, semicore potentials raised In's by 10%, Ga's by 9% and Zn's by 4%. No value here is corrected for that. In five defects' cells with the usual potentials, a cutoff of 600 eV or four k-points moved an element's in r²SCAN by under 1% on average. No larger cell was tried, and no second code has repeated a film. Against seven measured couplings of Zn, Ga and O in crystalline oxides and hydroxides, r²SCAN's median miss was 20%, which misses our bar of 15%, LAK's 20% and HSE06's 18%. r²SCAN's were 20 to 26% too small at three Ga, 43% at the one Zn, and up to 17% too large at three O. With semicore potentials, which we tried afterwards, its median miss was 18%. We found none at In or H, or in a film. Sites with no such form, which can be most of them, give no value. Two sites that lead to one form count once, and a quantity is over those that have it in all its methods. The methods share their atoms, so they can agree on a difference that is only the sample's scatter."], "members": [{"member": "In:Ga:Zn = 2:0:1, cooled at 30 K/ps", "note": "Over 8 values, with a standard error of about 0.019. In 2, the form leaves a lasting rearrangement of the film.", "r²SCAN": 0.248, "LAK": 0.247, "HSE06": 0.249}, {"member": "In:Ga:Zn = 5:1:3, cooled at 10 K/ps", "note": "Over 6 values, with a standard error of about 0.019. In 1, the form leaves a lasting rearrangement of the film.", "r²SCAN": 0.218, "LAK": 0.216, "HSE06": 0.218}, {"member": "In:Ga:Zn = 3:1:2, cooled at 10 K/ps", "note": "Over 7 values, with a standard error of about 0.024. In 2, the form leaves a lasting rearrangement of the film.", "r²SCAN": 0.234, "LAK": 0.233, "HSE06": 0.235}, {"member": "In:Ga:Zn = 4:2:3, cooled at 10 K/ps", "note": "Over 6 values, with a standard error of about 0.027.", "r²SCAN": 0.241, "LAK": 0.24, "HSE06": 0.242}, {"member": "In:Ga:Zn = 1:1:1, cooled at 10 K/ps", "note": "Over 15 values, with a standard error of about 0.017. In 2, the form leaves a lasting rearrangement of the film. In 1, the form relaxes to another structure in HSE06.", "r²SCAN": 0.219, "LAK": 0.217, "HSE06": 0.22}, {"member": "In:Ga:Zn = 1:3:2, cooled at 10 K/ps", "note": "Over 8 values, with a standard error of about 0.013. In 1, the form leaves a lasting rearrangement of the film.", "r²SCAN": 0.246, "LAK": 0.245, "HSE06": 0.247}, {"member": "In:Ga:Zn = 0:2:1, cooled at 10 K/ps", "note": "Over 8 values, with a standard error of about 0.014. In 4, the form leaves a lasting rearrangement of the film.", "r²SCAN": 0.251, "LAK": 0.251, "HSE06": 0.252}], "agreement": {"margin": 0.038, "all methods": {"on_each_member's_sign": {"agree": 7, "disagree": 0}, "on_each_pair's_order": {"agree": 0, "disagree": 0, "too_close_to_tell": 21}}, "LAK against r²SCAN": {"on_each_member's_sign": {"agree": 7, "disagree": 0}, "on_each_pair's_order": {"agree": 0, "disagree": 0, "too_close_to_tell": 21}, "mean_difference": -0.00114, "mean_absolute_difference_as_percent_of_the_mean_size": 0.5, "mean_absolute_difference_in_changes_between_members_as_percent_of_their_mean_size": null}, "HSE06 against r²SCAN": {"on_each_member's_sign": {"agree": 7, "disagree": 0}, "on_each_pair's_order": {"agree": 0, "disagree": 0, "too_close_to_tell": 21}, "mean_difference": 0.000857, "mean_absolute_difference_as_percent_of_the_mean_size": 0.4, "mean_absolute_difference_in_changes_between_members_as_percent_of_their_mean_size": null}}}, {"quantity": "the mean over a film of the size of ²H's C_Q at an H on metal at charge +2, in MHz", "methods_and_checks": ["Plane-wave PAW DFT in VASP 6.6.1, with the potentials In_d, Ga_d_GW, Zn, O and H, at 450 eV, in a periodic amorphous cell of about 72 metal atoms, made self-consistent at the one k-point (¼, ¼, ¼). Each run begins with a rough one in PBEsol, which in a charged cell gives a BRMIX warning, as it starts from neutral atoms. Every run is a single point at a structure that r²SCAN relaxed in our DFT code, in a cell that a learned potential had quenched. A defect's structure is a minimum from a search about one site. It needn't be the lowest there, nor its charge the stable one. The cell has one defect for about 100 O, and a uniform background cancels any charge. Its O are matched to the perfect film's by the least movement, which also names any vacant site, and a distance from the defect is from the nearest of that site and its H. r²SCAN and LAK are meta-GGAs, and HSE06 is a screened hybrid. A quadrupole coupling, as NMR sees it, is C_Q = eQV_zz/h, where V_zz is the largest principal value in size of the electric field gradient at the nucleus, with the atoms at rest and no spin. η is that tensor's asymmetry, from 0 to 1, and near 1 the sign of C_Q means little. Q is 2.85783 for ²H, −25.58 for ¹⁷O, 772 for ¹¹⁵In, 107 for ⁷¹Ga and 122 for ⁶⁷Zn, in mb (Pyykkö, Mol. Phys. 116, 1328, 2018), the last good to 8%. The cores are frozen, so their polarisation is left out. The atoms described are any H, any hydroxyl's O, the nearest metal to any H on metal and, where electrons are trapped, the nearby metal or pair of metals whose spheres gain most s electrons in r²SCAN. Beside an H, those must also match the metals that hold the electrons in our DFT code. If that leaves no O or no metal, the most changed one is added, which is that within 4 Å whose 1s level the defect moves most, up or down. In, Ga and Zn count as bonded to O within 2.65, 2.35 and 2.5 Å, and to H within 2.45, 2.2 and 2.25, and H to O within 1.3. Against PySCF's r²SCAN with all electrons in 11 small molecules, the gradients at In, Ga and Zn were on average 10 to 12% too small with the usual potentials, and 2 to 4% with semicore ones, which free the next s and p shells. With either they were about 4% too small at O, and 3% too large at H. In four cells of amorphous InGaZnO₄, semicore potentials raised In's by 10%, Ga's by 9% and Zn's by 4%. No value here is corrected for that. In five defects' cells with the usual potentials, a cutoff of 600 eV or four k-points moved an element's in r²SCAN by under 1% on average. No larger cell was tried, and no second code has repeated a film. Against seven measured couplings of Zn, Ga and O in crystalline oxides and hydroxides, r²SCAN's median miss was 20%, which misses our bar of 15%, LAK's 20% and HSE06's 18%. r²SCAN's were 20 to 26% too small at three Ga, 43% at the one Zn, and up to 17% too large at three O. With semicore potentials, which we tried afterwards, its median miss was 18%. We found none at In or H, or in a film. Sites with no such form, which can be most of them, give no value. Two sites that lead to one form count once, and a quantity is over those that have it in all its methods. The methods share their atoms, so they can agree on a difference that is only the sample's scatter."], "members": [{"member": "In:Ga:Zn = 2:0:1, cooled at 30 K/ps", "note": "Over 8 values, with a standard error of about 0.005. In 2, the form leaves a lasting rearrangement of the film.", "r²SCAN": 0.054, "LAK": 0.056, "HSE06": 0.055}, {"member": "In:Ga:Zn = 5:1:3, cooled at 10 K/ps", "note": "Over 6 values, with a standard error of about 0.004. In 1, the form leaves a lasting rearrangement of the film.", "r²SCAN": 0.052, "LAK": 0.054, "HSE06": 0.053}, {"member": "In:Ga:Zn = 3:1:2, cooled at 10 K/ps", "note": "Over 7 values, with a standard error of about 0.006. In 2, the form leaves a lasting rearrangement of the film.", "r²SCAN": 0.047, "LAK": 0.049, "HSE06": 0.048}, {"member": "In:Ga:Zn = 4:2:3, cooled at 10 K/ps", "note": "Over 6 values, with a standard error of about 0.008.", "r²SCAN": 0.05, "LAK": 0.052, "HSE06": 0.051}, {"member": "In:Ga:Zn = 1:1:1, cooled at 10 K/ps", "note": "Over 15 values, with a standard error of about 0.003. In 2, the form leaves a lasting rearrangement of the film. In 1, the form relaxes to another structure in HSE06.", "r²SCAN": 0.053, "LAK": 0.055, "HSE06": 0.055}, {"member": "In:Ga:Zn = 1:3:2, cooled at 10 K/ps", "note": "Over 8 values, with a standard error of about 0.009. In 1, the form leaves a lasting rearrangement of the film.", "r²SCAN": 0.066, "LAK": 0.068, "HSE06": 0.067}, {"member": "In:Ga:Zn = 0:2:1, cooled at 10 K/ps", "note": "Over 8 values, with a standard error of about 0.004. In 4, the form leaves a lasting rearrangement of the film.", "r²SCAN": 0.074, "LAK": 0.077, "HSE06": 0.076}], "agreement": {"margin": 0.012, "all methods": {"on_each_member's_sign": {"agree": 7, "disagree": 0}, "on_each_pair's_order": {"agree": 8, "disagree": 0, "too_close_to_tell": 13}}, "LAK against r²SCAN": {"on_each_member's_sign": {"agree": 7, "disagree": 0}, "on_each_pair's_order": {"agree": 9, "disagree": 0, "too_close_to_tell": 12}, "mean_difference": 0.00214, "mean_absolute_difference_as_percent_of_the_mean_size": 3.8, "mean_absolute_difference_in_changes_between_members_as_percent_of_their_mean_size": null}, "HSE06 against r²SCAN": {"on_each_member's_sign": {"agree": 7, "disagree": 0}, "on_each_pair's_order": {"agree": 8, "disagree": 0, "too_close_to_tell": 13}, "mean_difference": 0.00129, "mean_absolute_difference_as_percent_of_the_mean_size": 2.3, "mean_absolute_difference_in_changes_between_members_as_percent_of_their_mean_size": null}}}, {"quantity": "the mean over a film of the size of ²H's C_Q at an H on metal at charge 0, in MHz", "methods_and_checks": ["Plane-wave PAW DFT in VASP 6.6.1, with the potentials In_d, Ga_d_GW, Zn, O and H, at 450 eV, in a periodic amorphous cell of about 72 metal atoms, made self-consistent at the one k-point (¼, ¼, ¼). Each run begins with a rough one in PBEsol, which in a charged cell gives a BRMIX warning, as it starts from neutral atoms. Every run is a single point at a structure that r²SCAN relaxed in our DFT code, in a cell that a learned potential had quenched. A defect's structure is a minimum from a search about one site. It needn't be the lowest there, nor its charge the stable one. The cell has one defect for about 100 O, and a uniform background cancels any charge. Its O are matched to the perfect film's by the least movement, which also names any vacant site, and a distance from the defect is from the nearest of that site and its H. r²SCAN and LAK are meta-GGAs, and HSE06 is a screened hybrid. A quadrupole coupling, as NMR sees it, is C_Q = eQV_zz/h, where V_zz is the largest principal value in size of the electric field gradient at the nucleus, with the atoms at rest and no spin. η is that tensor's asymmetry, from 0 to 1, and near 1 the sign of C_Q means little. Q is 2.85783 for ²H, −25.58 for ¹⁷O, 772 for ¹¹⁵In, 107 for ⁷¹Ga and 122 for ⁶⁷Zn, in mb (Pyykkö, Mol. Phys. 116, 1328, 2018), the last good to 8%. The cores are frozen, so their polarisation is left out. The atoms described are any H, any hydroxyl's O, the nearest metal to any H on metal and, where electrons are trapped, the nearby metal or pair of metals whose spheres gain most s electrons in r²SCAN. Beside an H, those must also match the metals that hold the electrons in our DFT code. If that leaves no O or no metal, the most changed one is added, which is that within 4 Å whose 1s level the defect moves most, up or down. In, Ga and Zn count as bonded to O within 2.65, 2.35 and 2.5 Å, and to H within 2.45, 2.2 and 2.25, and H to O within 1.3. Against PySCF's r²SCAN with all electrons in 11 small molecules, the gradients at In, Ga and Zn were on average 10 to 12% too small with the usual potentials, and 2 to 4% with semicore ones, which free the next s and p shells. With either they were about 4% too small at O, and 3% too large at H. In four cells of amorphous InGaZnO₄, semicore potentials raised In's by 10%, Ga's by 9% and Zn's by 4%. No value here is corrected for that. In five defects' cells with the usual potentials, a cutoff of 600 eV or four k-points moved an element's in r²SCAN by under 1% on average. No larger cell was tried, and no second code has repeated a film. Against seven measured couplings of Zn, Ga and O in crystalline oxides and hydroxides, r²SCAN's median miss was 20%, which misses our bar of 15%, LAK's 20% and HSE06's 18%. r²SCAN's were 20 to 26% too small at three Ga, 43% at the one Zn, and up to 17% too large at three O. With semicore potentials, which we tried afterwards, its median miss was 18%. We found none at In or H, or in a film. Sites with no such form, which can be most of them, give no value. Two sites that lead to one form count once, and a quantity is over those that have it in all its methods. The methods share their atoms, so they can agree on a difference that is only the sample's scatter."], "members": [{"member": "In:Ga:Zn = 2:0:1, cooled at 30 K/ps", "note": "Over 16 values, with a standard error of about 0.003. In 2, the form relaxes to another structure in HSE06. In 4, the form leaves a lasting rearrangement of the film.", "r²SCAN": 0.055, "LAK": 0.058, "HSE06": 0.057}, {"member": "In:Ga:Zn = 5:1:3, cooled at 10 K/ps", "note": "Over 12 values, with a standard error of about 0.004. In 2, the form leaves a lasting rearrangement of the film.", "r²SCAN": 0.055, "LAK": 0.058, "HSE06": 0.057}, {"member": "In:Ga:Zn = 3:1:2, cooled at 10 K/ps", "note": "Over 16 values, with a standard error of about 0.004. In 6, the form leaves a lasting rearrangement of the film. In 2, the form lies over another that a wider search found at its site.", "r²SCAN": 0.057, "LAK": 0.06, "HSE06": 0.059}, {"member": "In:Ga:Zn = 4:2:3, cooled at 10 K/ps", "note": "Over 12 values, with a standard error of about 0.006.", "r²SCAN": 0.06, "LAK": 0.062, "HSE06": 0.061}, {"member": "In:Ga:Zn = 1:1:1, cooled at 10 K/ps", "note": "Over 30 values, with a standard error of about 0.004. In 12, the form leaves a lasting rearrangement of the film. In 2, the form relaxes to another structure in HSE06.", "r²SCAN": 0.063, "LAK": 0.065, "HSE06": 0.065}, {"member": "In:Ga:Zn = 1:3:2, cooled at 10 K/ps", "note": "Over 16 values, with a standard error of about 0.004. In 2, the form leaves a lasting rearrangement of the film. In 2, the form relaxes to another structure in HSE06.", "r²SCAN": 0.072, "LAK": 0.074, "HSE06": 0.074}, {"member": "In:Ga:Zn = 0:2:1, cooled at 10 K/ps", "note": "Over 16 values, with a standard error of about 0.003.", "r²SCAN": 0.078, "LAK": 0.082, "HSE06": 0.08}], "agreement": {"margin": 0.008, "all methods": {"on_each_member's_sign": {"agree": 7, "disagree": 0}, "on_each_pair's_order": {"agree": 10, "disagree": 0, "too_close_to_tell": 11}}, "LAK against r²SCAN": {"on_each_member's_sign": {"agree": 7, "disagree": 0}, "on_each_pair's_order": {"agree": 10, "disagree": 0, "too_close_to_tell": 11}, "mean_difference": 0.00271, "mean_absolute_difference_as_percent_of_the_mean_size": 4.3, "mean_absolute_difference_in_changes_between_members_as_percent_of_their_mean_size": 8.3}, "HSE06 against r²SCAN": {"on_each_member's_sign": {"agree": 7, "disagree": 0}, "on_each_pair's_order": {"agree": 10, "disagree": 0, "too_close_to_tell": 11}, "mean_difference": 0.00186, "mean_absolute_difference_as_percent_of_the_mean_size": 3.0, "mean_absolute_difference_in_changes_between_members_as_percent_of_their_mean_size": 2.8}}}, {"quantity": "the mean over a film of the size of ¹¹⁵In's C_Q at the nearest metal to an H on metal at charge +2, in MHz", "methods_and_checks": ["Plane-wave PAW DFT in VASP 6.6.1, with the potentials In_d, Ga_d_GW, Zn, O and H, at 450 eV, in a periodic amorphous cell of about 72 metal atoms, made self-consistent at the one k-point (¼, ¼, ¼). Each run begins with a rough one in PBEsol, which in a charged cell gives a BRMIX warning, as it starts from neutral atoms. Every run is a single point at a structure that r²SCAN relaxed in our DFT code, in a cell that a learned potential had quenched. A defect's structure is a minimum from a search about one site. It needn't be the lowest there, nor its charge the stable one. The cell has one defect for about 100 O, and a uniform background cancels any charge. Its O are matched to the perfect film's by the least movement, which also names any vacant site, and a distance from the defect is from the nearest of that site and its H. r²SCAN and LAK are meta-GGAs, and HSE06 is a screened hybrid. A quadrupole coupling, as NMR sees it, is C_Q = eQV_zz/h, where V_zz is the largest principal value in size of the electric field gradient at the nucleus, with the atoms at rest and no spin. η is that tensor's asymmetry, from 0 to 1, and near 1 the sign of C_Q means little. Q is 2.85783 for ²H, −25.58 for ¹⁷O, 772 for ¹¹⁵In, 107 for ⁷¹Ga and 122 for ⁶⁷Zn, in mb (Pyykkö, Mol. Phys. 116, 1328, 2018), the last good to 8%. The cores are frozen, so their polarisation is left out. The atoms described are any H, any hydroxyl's O, the nearest metal to any H on metal and, where electrons are trapped, the nearby metal or pair of metals whose spheres gain most s electrons in r²SCAN. Beside an H, those must also match the metals that hold the electrons in our DFT code. If that leaves no O or no metal, the most changed one is added, which is that within 4 Å whose 1s level the defect moves most, up or down. In, Ga and Zn count as bonded to O within 2.65, 2.35 and 2.5 Å, and to H within 2.45, 2.2 and 2.25, and H to O within 1.3. Against PySCF's r²SCAN with all electrons in 11 small molecules, the gradients at In, Ga and Zn were on average 10 to 12% too small with the usual potentials, and 2 to 4% with semicore ones, which free the next s and p shells. With either they were about 4% too small at O, and 3% too large at H. In four cells of amorphous InGaZnO₄, semicore potentials raised In's by 10%, Ga's by 9% and Zn's by 4%. No value here is corrected for that. In five defects' cells with the usual potentials, a cutoff of 600 eV or four k-points moved an element's in r²SCAN by under 1% on average. No larger cell was tried, and no second code has repeated a film. Against seven measured couplings of Zn, Ga and O in crystalline oxides and hydroxides, r²SCAN's median miss was 20%, which misses our bar of 15%, LAK's 20% and HSE06's 18%. r²SCAN's were 20 to 26% too small at three Ga, 43% at the one Zn, and up to 17% too large at three O. With semicore potentials, which we tried afterwards, its median miss was 18%. We found none at In or H, or in a film. Sites with no such form, which can be most of them, give no value. Two sites that lead to one form count once, and a quantity is over those that have it in all its methods. The methods share their atoms, so they can agree on a difference that is only the sample's scatter."], "members": [{"member": "In:Ga:Zn = 2:0:1, cooled at 30 K/ps", "note": "Over 6 values, with a standard error of about 26. In 2, the form leaves a lasting rearrangement of the film.", "r²SCAN": 235.0, "LAK": 234.0, "HSE06": 245.0}, {"member": "In:Ga:Zn = 5:1:3, cooled at 10 K/ps", "note": "Over 5 values, with a standard error of about 25. In 1, the form leaves a lasting rearrangement of the film.", "r²SCAN": 235.0, "LAK": 234.0, "HSE06": 247.0}, {"member": "In:Ga:Zn = 3:1:2, cooled at 10 K/ps", "note": "Over 4 values, with a standard error of about 13. In 1, the form leaves a lasting rearrangement of the film.", "r²SCAN": 179.0, "LAK": 176.0, "HSE06": 187.0}, {"member": "In:Ga:Zn = 4:2:3, cooled at 10 K/ps", "note": "Over 4 values, with a standard error of about 36.", "r²SCAN": 265.0, "LAK": 263.0, "HSE06": 279.0}, {"member": "In:Ga:Zn = 1:1:1, cooled at 10 K/ps", "note": "Over 4 values, with a standard error of about 97. In 1, the form relaxes to another structure in HSE06.", "r²SCAN": 311.0, "LAK": 308.0, "HSE06": 326.0}], "agreement": {"margin": 137.0, "all methods": {"on_each_member's_sign": {"agree": 5, "disagree": 0}, "on_each_pair's_order": {"agree": 0, "disagree": 0, "too_close_to_tell": 10}}, "LAK against r²SCAN": {"on_each_member's_sign": {"agree": 5, "disagree": 0}, "on_each_pair's_order": {"agree": 0, "disagree": 0, "too_close_to_tell": 10}, "mean_difference": -2.0, "mean_absolute_difference_as_percent_of_the_mean_size": 0.8, "mean_absolute_difference_in_changes_between_members_as_percent_of_their_mean_size": null}, "HSE06 against r²SCAN": {"on_each_member's_sign": {"agree": 5, "disagree": 0}, "on_each_pair's_order": {"agree": 0, "disagree": 0, "too_close_to_tell": 10}, "mean_difference": 11.8, "mean_absolute_difference_as_percent_of_the_mean_size": 4.8, "mean_absolute_difference_in_changes_between_members_as_percent_of_their_mean_size": null}}}, {"quantity": "the mean over a film of the size of ¹¹⁵In's C_Q at the nearest metal to an H on metal at charge 0, in MHz", "methods_and_checks": ["Plane-wave PAW DFT in VASP 6.6.1, with the potentials In_d, Ga_d_GW, Zn, O and H, at 450 eV, in a periodic amorphous cell of about 72 metal atoms, made self-consistent at the one k-point (¼, ¼, ¼). Each run begins with a rough one in PBEsol, which in a charged cell gives a BRMIX warning, as it starts from neutral atoms. Every run is a single point at a structure that r²SCAN relaxed in our DFT code, in a cell that a learned potential had quenched. A defect's structure is a minimum from a search about one site. It needn't be the lowest there, nor its charge the stable one. The cell has one defect for about 100 O, and a uniform background cancels any charge. Its O are matched to the perfect film's by the least movement, which also names any vacant site, and a distance from the defect is from the nearest of that site and its H. r²SCAN and LAK are meta-GGAs, and HSE06 is a screened hybrid. A quadrupole coupling, as NMR sees it, is C_Q = eQV_zz/h, where V_zz is the largest principal value in size of the electric field gradient at the nucleus, with the atoms at rest and no spin. η is that tensor's asymmetry, from 0 to 1, and near 1 the sign of C_Q means little. Q is 2.85783 for ²H, −25.58 for ¹⁷O, 772 for ¹¹⁵In, 107 for ⁷¹Ga and 122 for ⁶⁷Zn, in mb (Pyykkö, Mol. Phys. 116, 1328, 2018), the last good to 8%. The cores are frozen, so their polarisation is left out. The atoms described are any H, any hydroxyl's O, the nearest metal to any H on metal and, where electrons are trapped, the nearby metal or pair of metals whose spheres gain most s electrons in r²SCAN. Beside an H, those must also match the metals that hold the electrons in our DFT code. If that leaves no O or no metal, the most changed one is added, which is that within 4 Å whose 1s level the defect moves most, up or down. In, Ga and Zn count as bonded to O within 2.65, 2.35 and 2.5 Å, and to H within 2.45, 2.2 and 2.25, and H to O within 1.3. Against PySCF's r²SCAN with all electrons in 11 small molecules, the gradients at In, Ga and Zn were on average 10 to 12% too small with the usual potentials, and 2 to 4% with semicore ones, which free the next s and p shells. With either they were about 4% too small at O, and 3% too large at H. In four cells of amorphous InGaZnO₄, semicore potentials raised In's by 10%, Ga's by 9% and Zn's by 4%. No value here is corrected for that. In five defects' cells with the usual potentials, a cutoff of 600 eV or four k-points moved an element's in r²SCAN by under 1% on average. No larger cell was tried, and no second code has repeated a film. Against seven measured couplings of Zn, Ga and O in crystalline oxides and hydroxides, r²SCAN's median miss was 20%, which misses our bar of 15%, LAK's 20% and HSE06's 18%. r²SCAN's were 20 to 26% too small at three Ga, 43% at the one Zn, and up to 17% too large at three O. With semicore potentials, which we tried afterwards, its median miss was 18%. We found none at In or H, or in a film. Sites with no such form, which can be most of them, give no value. Two sites that lead to one form count once, and a quantity is over those that have it in all its methods. The methods share their atoms, so they can agree on a difference that is only the sample's scatter."], "members": [{"member": "In:Ga:Zn = 2:0:1, cooled at 30 K/ps", "note": "Over 12 values, with a standard error of about 29. In 2, the form relaxes to another structure in HSE06. In 3, the form leaves a lasting rearrangement of the film.", "r²SCAN": 240.0, "LAK": 239.0, "HSE06": 250.0}, {"member": "In:Ga:Zn = 5:1:3, cooled at 10 K/ps", "note": "Over 8 values, with a standard error of about 36. In 1, the form leaves a lasting rearrangement of the film.", "r²SCAN": 259.0, "LAK": 258.0, "HSE06": 272.0}, {"member": "In:Ga:Zn = 3:1:2, cooled at 10 K/ps", "note": "Over 8 values, with a standard error of about 20. In 3, the form leaves a lasting rearrangement of the film. In 1, the form lies over another that a wider search found at its site.", "r²SCAN": 196.0, "LAK": 194.0, "HSE06": 207.0}, {"member": "In:Ga:Zn = 4:2:3, cooled at 10 K/ps", "note": "Over 8 values, with a standard error of about 29.", "r²SCAN": 219.0, "LAK": 218.0, "HSE06": 227.0}, {"member": "In:Ga:Zn = 1:1:1, cooled at 10 K/ps", "note": "Over 8 values, with a standard error of about 48. In 4, the form leaves a lasting rearrangement of the film.", "r²SCAN": 343.0, "LAK": 339.0, "HSE06": 358.0}], "agreement": {"margin": 68.0, "all methods": {"on_each_member's_sign": {"agree": 5, "disagree": 0}, "on_each_pair's_order": {"agree": 4, "disagree": 0, "too_close_to_tell": 6}}, "LAK against r²SCAN": {"on_each_member's_sign": {"agree": 5, "disagree": 0}, "on_each_pair's_order": {"agree": 4, "disagree": 0, "too_close_to_tell": 6}, "mean_difference": -1.8, "mean_absolute_difference_as_percent_of_the_mean_size": 0.7, "mean_absolute_difference_in_changes_between_members_as_percent_of_their_mean_size": null}, "HSE06 against r²SCAN": {"on_each_member's_sign": {"agree": 5, "disagree": 0}, "on_each_pair's_order": {"agree": 4, "disagree": 0, "too_close_to_tell": 6}, "mean_difference": 11.4, "mean_absolute_difference_as_percent_of_the_mean_size": 4.5, "mean_absolute_difference_in_changes_between_members_as_percent_of_their_mean_size": null}}}, {"quantity": "the mean over a film of the size of ¹⁷O's C_Q at a hydroxyl's O at charge +2, in MHz", "methods_and_checks": ["Plane-wave PAW DFT in VASP 6.6.1, with the potentials In_d, Ga_d_GW, Zn, O and H, at 450 eV, in a periodic amorphous cell of about 72 metal atoms, made self-consistent at the one k-point (¼, ¼, ¼). Each run begins with a rough one in PBEsol, which in a charged cell gives a BRMIX warning, as it starts from neutral atoms. Every run is a single point at a structure that r²SCAN relaxed in our DFT code, in a cell that a learned potential had quenched. A defect's structure is a minimum from a search about one site. It needn't be the lowest there, nor its charge the stable one. The cell has one defect for about 100 O, and a uniform background cancels any charge. Its O are matched to the perfect film's by the least movement, which also names any vacant site, and a distance from the defect is from the nearest of that site and its H. r²SCAN and LAK are meta-GGAs, and HSE06 is a screened hybrid. A quadrupole coupling, as NMR sees it, is C_Q = eQV_zz/h, where V_zz is the largest principal value in size of the electric field gradient at the nucleus, with the atoms at rest and no spin. η is that tensor's asymmetry, from 0 to 1, and near 1 the sign of C_Q means little. Q is 2.85783 for ²H, −25.58 for ¹⁷O, 772 for ¹¹⁵In, 107 for ⁷¹Ga and 122 for ⁶⁷Zn, in mb (Pyykkö, Mol. Phys. 116, 1328, 2018), the last good to 8%. The cores are frozen, so their polarisation is left out. The atoms described are any H, any hydroxyl's O, the nearest metal to any H on metal and, where electrons are trapped, the nearby metal or pair of metals whose spheres gain most s electrons in r²SCAN. Beside an H, those must also match the metals that hold the electrons in our DFT code. If that leaves no O or no metal, the most changed one is added, which is that within 4 Å whose 1s level the defect moves most, up or down. In, Ga and Zn count as bonded to O within 2.65, 2.35 and 2.5 Å, and to H within 2.45, 2.2 and 2.25, and H to O within 1.3. Against PySCF's r²SCAN with all electrons in 11 small molecules, the gradients at In, Ga and Zn were on average 10 to 12% too small with the usual potentials, and 2 to 4% with semicore ones, which free the next s and p shells. With either they were about 4% too small at O, and 3% too large at H. In four cells of amorphous InGaZnO₄, semicore potentials raised In's by 10%, Ga's by 9% and Zn's by 4%. No value here is corrected for that. In five defects' cells with the usual potentials, a cutoff of 600 eV or four k-points moved an element's in r²SCAN by under 1% on average. No larger cell was tried, and no second code has repeated a film. Against seven measured couplings of Zn, Ga and O in crystalline oxides and hydroxides, r²SCAN's median miss was 20%, which misses our bar of 15%, LAK's 20% and HSE06's 18%. r²SCAN's were 20 to 26% too small at three Ga, 43% at the one Zn, and up to 17% too large at three O. With semicore potentials, which we tried afterwards, its median miss was 18%. We found none at In or H, or in a film. Sites with no such form, which can be most of them, give no value. Two sites that lead to one form count once, and a quantity is over those that have it in all its methods. The methods share their atoms, so they can agree on a difference that is only the sample's scatter."], "members": [{"member": "In:Ga:Zn = 2:0:1, cooled at 30 K/ps", "note": "Over 8 values, with a standard error of about 0.41. In 2, the form leaves a lasting rearrangement of the film.", "r²SCAN": 5.4, "LAK": 5.59, "HSE06": 5.48}, {"member": "In:Ga:Zn = 5:1:3, cooled at 10 K/ps", "note": "Over 6 values, with a standard error of about 0.38. In 1, the form leaves a lasting rearrangement of the film.", "r²SCAN": 4.68, "LAK": 4.99, "HSE06": 4.69}, {"member": "In:Ga:Zn = 3:1:2, cooled at 10 K/ps", "note": "Over 7 values, with a standard error of about 0.47. In 2, the form leaves a lasting rearrangement of the film.", "r²SCAN": 5.2, "LAK": 5.51, "HSE06": 5.21}, {"member": "In:Ga:Zn = 4:2:3, cooled at 10 K/ps", "note": "Over 6 values, with a standard error of about 0.64.", "r²SCAN": 5.18, "LAK": 5.47, "HSE06": 5.19}, {"member": "In:Ga:Zn = 1:1:1, cooled at 10 K/ps", "note": "Over 15 values, with a standard error of about 0.24. In 2, the form leaves a lasting rearrangement of the film. In 1, the form relaxes to another structure in HSE06.", "r²SCAN": 5.52, "LAK": 5.63, "HSE06": 5.6}, {"member": "In:Ga:Zn = 1:3:2, cooled at 10 K/ps", "note": "Over 8 values, with a standard error of about 0.45. In 1, the form leaves a lasting rearrangement of the film.", "r²SCAN": 6.33, "LAK": 6.37, "HSE06": 6.4}, {"member": "In:Ga:Zn = 0:2:1, cooled at 10 K/ps", "note": "Over 8 values, with a standard error of about 0.37. In 4, the form leaves a lasting rearrangement of the film.", "r²SCAN": 6.06, "LAK": 6.09, "HSE06": 6.14}], "agreement": {"margin": 0.91, "all methods": {"on_each_member's_sign": {"agree": 7, "disagree": 0}, "on_each_pair's_order": {"agree": 2, "disagree": 0, "too_close_to_tell": 19}}, "LAK against r²SCAN": {"on_each_member's_sign": {"agree": 7, "disagree": 0}, "on_each_pair's_order": {"agree": 2, "disagree": 0, "too_close_to_tell": 19}, "mean_difference": 0.183, "mean_absolute_difference_as_percent_of_the_mean_size": 3.3, "mean_absolute_difference_in_changes_between_members_as_percent_of_their_mean_size": null}, "HSE06 against r²SCAN": {"on_each_member's_sign": {"agree": 7, "disagree": 0}, "on_each_pair's_order": {"agree": 5, "disagree": 0, "too_close_to_tell": 16}, "mean_difference": 0.0486, "mean_absolute_difference_as_percent_of_the_mean_size": 0.9, "mean_absolute_difference_in_changes_between_members_as_percent_of_their_mean_size": null}}}, {"quantity": "the mean over a film of the size of ¹⁷O's C_Q at the most changed O within 4 Å at charge 0, in MHz", "methods_and_checks": ["Plane-wave PAW DFT in VASP 6.6.1, with the potentials In_d, Ga_d_GW, Zn, O and H, at 450 eV, in a periodic amorphous cell of about 72 metal atoms, made self-consistent at the one k-point (¼, ¼, ¼). Each run begins with a rough one in PBEsol, which in a charged cell gives a BRMIX warning, as it starts from neutral atoms. Every run is a single point at a structure that r²SCAN relaxed in our DFT code, in a cell that a learned potential had quenched. A defect's structure is a minimum from a search about one site. It needn't be the lowest there, nor its charge the stable one. The cell has one defect for about 100 O, and a uniform background cancels any charge. Its O are matched to the perfect film's by the least movement, which also names any vacant site, and a distance from the defect is from the nearest of that site and its H. r²SCAN and LAK are meta-GGAs, and HSE06 is a screened hybrid. A quadrupole coupling, as NMR sees it, is C_Q = eQV_zz/h, where V_zz is the largest principal value in size of the electric field gradient at the nucleus, with the atoms at rest and no spin. η is that tensor's asymmetry, from 0 to 1, and near 1 the sign of C_Q means little. Q is 2.85783 for ²H, −25.58 for ¹⁷O, 772 for ¹¹⁵In, 107 for ⁷¹Ga and 122 for ⁶⁷Zn, in mb (Pyykkö, Mol. Phys. 116, 1328, 2018), the last good to 8%. The cores are frozen, so their polarisation is left out. The atoms described are any H, any hydroxyl's O, the nearest metal to any H on metal and, where electrons are trapped, the nearby metal or pair of metals whose spheres gain most s electrons in r²SCAN. Beside an H, those must also match the metals that hold the electrons in our DFT code. If that leaves no O or no metal, the most changed one is added, which is that within 4 Å whose 1s level the defect moves most, up or down. In, Ga and Zn count as bonded to O within 2.65, 2.35 and 2.5 Å, and to H within 2.45, 2.2 and 2.25, and H to O within 1.3. Against PySCF's r²SCAN with all electrons in 11 small molecules, the gradients at In, Ga and Zn were on average 10 to 12% too small with the usual potentials, and 2 to 4% with semicore ones, which free the next s and p shells. With either they were about 4% too small at O, and 3% too large at H. In four cells of amorphous InGaZnO₄, semicore potentials raised In's by 10%, Ga's by 9% and Zn's by 4%. No value here is corrected for that. In five defects' cells with the usual potentials, a cutoff of 600 eV or four k-points moved an element's in r²SCAN by under 1% on average. No larger cell was tried, and no second code has repeated a film. Against seven measured couplings of Zn, Ga and O in crystalline oxides and hydroxides, r²SCAN's median miss was 20%, which misses our bar of 15%, LAK's 20% and HSE06's 18%. r²SCAN's were 20 to 26% too small at three Ga, 43% at the one Zn, and up to 17% too large at three O. With semicore potentials, which we tried afterwards, its median miss was 18%. We found none at In or H, or in a film. Sites with no such form, which can be most of them, give no value. Two sites that lead to one form count once, and a quantity is over those that have it in all its methods. The methods share their atoms, so they can agree on a difference that is only the sample's scatter."], "members": [{"member": "In:Ga:Zn = 2:0:1, cooled at 30 K/ps", "note": "Over 8 values, with a standard error of about 0.47. In 1, the form relaxes to another structure in HSE06. In 2, the form leaves a lasting rearrangement of the film.", "r²SCAN": 3.34, "LAK": 3.1, "HSE06": 3.51}, {"member": "In:Ga:Zn = 5:1:3, cooled at 10 K/ps", "note": "Over 6 values, with a standard error of about 0.49. In 1, the form leaves a lasting rearrangement of the film.", "r²SCAN": 3.24, "LAK": 3.08, "HSE06": 3.38}, {"member": "In:Ga:Zn = 3:1:2, cooled at 10 K/ps", "note": "Over 8 values, with a standard error of about 0.52. In 3, the form leaves a lasting rearrangement of the film. In 1, the form lies over another that a wider search found at its site.", "r²SCAN": 3.49, "LAK": 3.25, "HSE06": 3.65}, {"member": "In:Ga:Zn = 4:2:3, cooled at 10 K/ps", "note": "Over 6 values, with a standard error of about 0.74.", "r²SCAN": 3.66, "LAK": 3.42, "HSE06": 3.83}, {"member": "In:Ga:Zn = 1:1:1, cooled at 10 K/ps", "note": "Over 15 values, with a standard error of about 0.28. In 6, the form leaves a lasting rearrangement of the film. In 1, the form relaxes to another structure in HSE06.", "r²SCAN": 3.97, "LAK": 3.73, "HSE06": 4.12}, {"member": "In:Ga:Zn = 1:3:2, cooled at 10 K/ps", "note": "Over 8 values, with a standard error of about 0.35. In 1, the form leaves a lasting rearrangement of the film. In 1, the form relaxes to another structure in HSE06.", "r²SCAN": 4.22, "LAK": 3.96, "HSE06": 4.36}, {"member": "In:Ga:Zn = 0:2:1, cooled at 10 K/ps", "note": "Over 8 values, with a standard error of about 0.54.", "r²SCAN": 3.91, "LAK": 3.67, "HSE06": 4.06}], "agreement": {"margin": 1.05, "all methods": {"on_each_member's_sign": {"agree": 7, "disagree": 0}, "on_each_pair's_order": {"agree": 0, "disagree": 0, "too_close_to_tell": 21}}, "LAK against r²SCAN": {"on_each_member's_sign": {"agree": 7, "disagree": 0}, "on_each_pair's_order": {"agree": 0, "disagree": 0, "too_close_to_tell": 21}, "mean_difference": -0.231, "mean_absolute_difference_as_percent_of_the_mean_size": 6.3, "mean_absolute_difference_in_changes_between_members_as_percent_of_their_mean_size": null}, "HSE06 against r²SCAN": {"on_each_member's_sign": {"agree": 7, "disagree": 0}, "on_each_pair's_order": {"agree": 0, "disagree": 0, "too_close_to_tell": 21}, "mean_difference": 0.154, "mean_absolute_difference_as_percent_of_the_mean_size": 4.2, "mean_absolute_difference_in_changes_between_members_as_percent_of_their_mean_size": null}}}, {"quantity": "the mean over a film of the size of ⁶⁷Zn's C_Q at the nearest metal to an H on metal at charge 0, in MHz", "methods_and_checks": ["Plane-wave PAW DFT in VASP 6.6.1, with the potentials In_d, Ga_d_GW, Zn, O and H, at 450 eV, in a periodic amorphous cell of about 72 metal atoms, made self-consistent at the one k-point (¼, ¼, ¼). Each run begins with a rough one in PBEsol, which in a charged cell gives a BRMIX warning, as it starts from neutral atoms. Every run is a single point at a structure that r²SCAN relaxed in our DFT code, in a cell that a learned potential had quenched. A defect's structure is a minimum from a search about one site. It needn't be the lowest there, nor its charge the stable one. The cell has one defect for about 100 O, and a uniform background cancels any charge. Its O are matched to the perfect film's by the least movement, which also names any vacant site, and a distance from the defect is from the nearest of that site and its H. r²SCAN and LAK are meta-GGAs, and HSE06 is a screened hybrid. A quadrupole coupling, as NMR sees it, is C_Q = eQV_zz/h, where V_zz is the largest principal value in size of the electric field gradient at the nucleus, with the atoms at rest and no spin. η is that tensor's asymmetry, from 0 to 1, and near 1 the sign of C_Q means little. Q is 2.85783 for ²H, −25.58 for ¹⁷O, 772 for ¹¹⁵In, 107 for ⁷¹Ga and 122 for ⁶⁷Zn, in mb (Pyykkö, Mol. Phys. 116, 1328, 2018), the last good to 8%. The cores are frozen, so their polarisation is left out. The atoms described are any H, any hydroxyl's O, the nearest metal to any H on metal and, where electrons are trapped, the nearby metal or pair of metals whose spheres gain most s electrons in r²SCAN. Beside an H, those must also match the metals that hold the electrons in our DFT code. If that leaves no O or no metal, the most changed one is added, which is that within 4 Å whose 1s level the defect moves most, up or down. In, Ga and Zn count as bonded to O within 2.65, 2.35 and 2.5 Å, and to H within 2.45, 2.2 and 2.25, and H to O within 1.3. Against PySCF's r²SCAN with all electrons in 11 small molecules, the gradients at In, Ga and Zn were on average 10 to 12% too small with the usual potentials, and 2 to 4% with semicore ones, which free the next s and p shells. With either they were about 4% too small at O, and 3% too large at H. In four cells of amorphous InGaZnO₄, semicore potentials raised In's by 10%, Ga's by 9% and Zn's by 4%. No value here is corrected for that. In five defects' cells with the usual potentials, a cutoff of 600 eV or four k-points moved an element's in r²SCAN by under 1% on average. No larger cell was tried, and no second code has repeated a film. Against seven measured couplings of Zn, Ga and O in crystalline oxides and hydroxides, r²SCAN's median miss was 20%, which misses our bar of 15%, LAK's 20% and HSE06's 18%. r²SCAN's were 20 to 26% too small at three Ga, 43% at the one Zn, and up to 17% too large at three O. With semicore potentials, which we tried afterwards, its median miss was 18%. We found none at In or H, or in a film. Sites with no such form, which can be most of them, give no value. Two sites that lead to one form count once, and a quantity is over those that have it in all its methods. The methods share their atoms, so they can agree on a difference that is only the sample's scatter."], "members": [{"member": "In:Ga:Zn = 2:0:1, cooled at 30 K/ps", "note": "Over 4 values, with a standard error of about 3.6. In 1, the form leaves a lasting rearrangement of the film.", "r²SCAN": 24.2, "LAK": 24.6, "HSE06": 25.1}, {"member": "In:Ga:Zn = 3:1:2, cooled at 10 K/ps", "note": "Over 5 values, with a standard error of about 4.3. In 1, the form leaves a lasting rearrangement of the film. In 1, the form lies over another that a wider search found at its site.", "r²SCAN": 22.6, "LAK": 23.0, "HSE06": 23.2}, {"member": "In:Ga:Zn = 1:1:1, cooled at 10 K/ps", "note": "Over 14 values, with a standard error of about 1.9. In 5, the form leaves a lasting rearrangement of the film. In 2, the form relaxes to another structure in HSE06.", "r²SCAN": 18.1, "LAK": 18.4, "HSE06": 18.6}, {"member": "In:Ga:Zn = 1:3:2, cooled at 10 K/ps", "note": "Over 4 values, with a standard error of about 6.5.", "r²SCAN": 20.4, "LAK": 20.8, "HSE06": 20.9}], "agreement": {"margin": 9.2, "all methods": {"on_each_member's_sign": {"agree": 4, "disagree": 0}, "on_each_pair's_order": {"agree": 0, "disagree": 0, "too_close_to_tell": 6}}, "LAK against r²SCAN": {"on_each_member's_sign": {"agree": 4, "disagree": 0}, "on_each_pair's_order": {"agree": 0, "disagree": 0, "too_close_to_tell": 6}, "mean_difference": 0.375, "mean_absolute_difference_as_percent_of_the_mean_size": 1.8, "mean_absolute_difference_in_changes_between_members_as_percent_of_their_mean_size": null}, "HSE06 against r²SCAN": {"on_each_member's_sign": {"agree": 4, "disagree": 0}, "on_each_pair's_order": {"agree": 0, "disagree": 0, "too_close_to_tell": 6}, "mean_difference": 0.625, "mean_absolute_difference_as_percent_of_the_mean_size": 2.9, "mean_absolute_difference_in_changes_between_members_as_percent_of_their_mean_size": null}}}, {"quantity": "the mean over a film of the size of ⁷¹Ga's C_Q at the nearest metal to an H on metal at charge +2, in MHz", "methods_and_checks": ["Plane-wave PAW DFT in VASP 6.6.1, with the potentials In_d, Ga_d_GW, Zn, O and H, at 450 eV, in a periodic amorphous cell of about 72 metal atoms, made self-consistent at the one k-point (¼, ¼, ¼). Each run begins with a rough one in PBEsol, which in a charged cell gives a BRMIX warning, as it starts from neutral atoms. Every run is a single point at a structure that r²SCAN relaxed in our DFT code, in a cell that a learned potential had quenched. A defect's structure is a minimum from a search about one site. It needn't be the lowest there, nor its charge the stable one. The cell has one defect for about 100 O, and a uniform background cancels any charge. Its O are matched to the perfect film's by the least movement, which also names any vacant site, and a distance from the defect is from the nearest of that site and its H. r²SCAN and LAK are meta-GGAs, and HSE06 is a screened hybrid. A quadrupole coupling, as NMR sees it, is C_Q = eQV_zz/h, where V_zz is the largest principal value in size of the electric field gradient at the nucleus, with the atoms at rest and no spin. η is that tensor's asymmetry, from 0 to 1, and near 1 the sign of C_Q means little. Q is 2.85783 for ²H, −25.58 for ¹⁷O, 772 for ¹¹⁵In, 107 for ⁷¹Ga and 122 for ⁶⁷Zn, in mb (Pyykkö, Mol. Phys. 116, 1328, 2018), the last good to 8%. The cores are frozen, so their polarisation is left out. The atoms described are any H, any hydroxyl's O, the nearest metal to any H on metal and, where electrons are trapped, the nearby metal or pair of metals whose spheres gain most s electrons in r²SCAN. Beside an H, those must also match the metals that hold the electrons in our DFT code. If that leaves no O or no metal, the most changed one is added, which is that within 4 Å whose 1s level the defect moves most, up or down. In, Ga and Zn count as bonded to O within 2.65, 2.35 and 2.5 Å, and to H within 2.45, 2.2 and 2.25, and H to O within 1.3. Against PySCF's r²SCAN with all electrons in 11 small molecules, the gradients at In, Ga and Zn were on average 10 to 12% too small with the usual potentials, and 2 to 4% with semicore ones, which free the next s and p shells. With either they were about 4% too small at O, and 3% too large at H. In four cells of amorphous InGaZnO₄, semicore potentials raised In's by 10%, Ga's by 9% and Zn's by 4%. No value here is corrected for that. In five defects' cells with the usual potentials, a cutoff of 600 eV or four k-points moved an element's in r²SCAN by under 1% on average. No larger cell was tried, and no second code has repeated a film. Against seven measured couplings of Zn, Ga and O in crystalline oxides and hydroxides, r²SCAN's median miss was 20%, which misses our bar of 15%, LAK's 20% and HSE06's 18%. r²SCAN's were 20 to 26% too small at three Ga, 43% at the one Zn, and up to 17% too large at three O. With semicore potentials, which we tried afterwards, its median miss was 18%. We found none at In or H, or in a film. Sites with no such form, which can be most of them, give no value. Two sites that lead to one form count once, and a quantity is over those that have it in all its methods. The methods share their atoms, so they can agree on a difference that is only the sample's scatter."], "members": [{"member": "In:Ga:Zn = 1:1:1, cooled at 10 K/ps", "note": "Over 6 values, with a standard error of about 2.0. In 1, the form leaves a lasting rearrangement of the film.", "r²SCAN": 15.2, "LAK": 15.2, "HSE06": 15.7}, {"member": "In:Ga:Zn = 1:3:2, cooled at 10 K/ps", "note": "Over 7 values, with a standard error of about 2.5. In 1, the form leaves a lasting rearrangement of the film.", "r²SCAN": 15.2, "LAK": 15.1, "HSE06": 15.7}, {"member": "In:Ga:Zn = 0:2:1, cooled at 10 K/ps", "note": "Over 7 values, with a standard error of about 2.5. In 4, the form leaves a lasting rearrangement of the film.", "r²SCAN": 17.8, "LAK": 17.9, "HSE06": 18.4}], "agreement": {"margin": 3.5, "all methods": {"on_each_member's_sign": {"agree": 3, "disagree": 0}, "on_each_pair's_order": {"agree": 0, "disagree": 0, "too_close_to_tell": 3}}, "LAK against r²SCAN": {"on_each_member's_sign": {"agree": 3, "disagree": 0}, "on_each_pair's_order": {"agree": 0, "disagree": 0, "too_close_to_tell": 3}, "mean_difference": 0.0, "mean_absolute_difference_as_percent_of_the_mean_size": 0.4, "mean_absolute_difference_in_changes_between_members_as_percent_of_their_mean_size": null}, "HSE06 against r²SCAN": {"on_each_member's_sign": {"agree": 3, "disagree": 0}, "on_each_pair's_order": {"agree": 0, "disagree": 0, "too_close_to_tell": 3}, "mean_difference": 0.533, "mean_absolute_difference_as_percent_of_the_mean_size": 3.3, "mean_absolute_difference_in_changes_between_members_as_percent_of_their_mean_size": null}}}, {"quantity": "the mean over a film of the size of ⁷¹Ga's C_Q at the nearest metal to an H on metal at charge 0, in MHz", "methods_and_checks": ["Plane-wave PAW DFT in VASP 6.6.1, with the potentials In_d, Ga_d_GW, Zn, O and H, at 450 eV, in a periodic amorphous cell of about 72 metal atoms, made self-consistent at the one k-point (¼, ¼, ¼). Each run begins with a rough one in PBEsol, which in a charged cell gives a BRMIX warning, as it starts from neutral atoms. Every run is a single point at a structure that r²SCAN relaxed in our DFT code, in a cell that a learned potential had quenched. A defect's structure is a minimum from a search about one site. It needn't be the lowest there, nor its charge the stable one. The cell has one defect for about 100 O, and a uniform background cancels any charge. Its O are matched to the perfect film's by the least movement, which also names any vacant site, and a distance from the defect is from the nearest of that site and its H. r²SCAN and LAK are meta-GGAs, and HSE06 is a screened hybrid. A quadrupole coupling, as NMR sees it, is C_Q = eQV_zz/h, where V_zz is the largest principal value in size of the electric field gradient at the nucleus, with the atoms at rest and no spin. η is that tensor's asymmetry, from 0 to 1, and near 1 the sign of C_Q means little. Q is 2.85783 for ²H, −25.58 for ¹⁷O, 772 for ¹¹⁵In, 107 for ⁷¹Ga and 122 for ⁶⁷Zn, in mb (Pyykkö, Mol. Phys. 116, 1328, 2018), the last good to 8%. The cores are frozen, so their polarisation is left out. The atoms described are any H, any hydroxyl's O, the nearest metal to any H on metal and, where electrons are trapped, the nearby metal or pair of metals whose spheres gain most s electrons in r²SCAN. Beside an H, those must also match the metals that hold the electrons in our DFT code. If that leaves no O or no metal, the most changed one is added, which is that within 4 Å whose 1s level the defect moves most, up or down. In, Ga and Zn count as bonded to O within 2.65, 2.35 and 2.5 Å, and to H within 2.45, 2.2 and 2.25, and H to O within 1.3. Against PySCF's r²SCAN with all electrons in 11 small molecules, the gradients at In, Ga and Zn were on average 10 to 12% too small with the usual potentials, and 2 to 4% with semicore ones, which free the next s and p shells. With either they were about 4% too small at O, and 3% too large at H. In four cells of amorphous InGaZnO₄, semicore potentials raised In's by 10%, Ga's by 9% and Zn's by 4%. No value here is corrected for that. In five defects' cells with the usual potentials, a cutoff of 600 eV or four k-points moved an element's in r²SCAN by under 1% on average. No larger cell was tried, and no second code has repeated a film. Against seven measured couplings of Zn, Ga and O in crystalline oxides and hydroxides, r²SCAN's median miss was 20%, which misses our bar of 15%, LAK's 20% and HSE06's 18%. r²SCAN's were 20 to 26% too small at three Ga, 43% at the one Zn, and up to 17% too large at three O. With semicore potentials, which we tried afterwards, its median miss was 18%. We found none at In or H, or in a film. Sites with no such form, which can be most of them, give no value. Two sites that lead to one form count once, and a quantity is over those that have it in all its methods. The methods share their atoms, so they can agree on a difference that is only the sample's scatter."], "members": [{"member": "In:Ga:Zn = 1:1:1, cooled at 10 K/ps", "note": "Over 7 values, with a standard error of about 2.6. In 3, the form leaves a lasting rearrangement of the film.", "r²SCAN": 14.6, "LAK": 14.5, "HSE06": 14.9}, {"member": "In:Ga:Zn = 1:3:2, cooled at 10 K/ps", "note": "Over 10 values, with a standard error of about 2.3. In 1, the form leaves a lasting rearrangement of the film. In 1, the form relaxes to another structure in HSE06.", "r²SCAN": 18.5, "LAK": 18.6, "HSE06": 18.9}, {"member": "In:Ga:Zn = 0:2:1, cooled at 10 K/ps", "note": "Over 15 values, with a standard error of about 1.8.", "r²SCAN": 19.8, "LAK": 19.7, "HSE06": 20.2}], "agreement": {"margin": 3.6, "all methods": {"on_each_member's_sign": {"agree": 3, "disagree": 0}, "on_each_pair's_order": {"agree": 2, "disagree": 0, "too_close_to_tell": 1}}, "LAK against r²SCAN": {"on_each_member's_sign": {"agree": 3, "disagree": 0}, "on_each_pair's_order": {"agree": 2, "disagree": 0, "too_close_to_tell": 1}, "mean_difference": -0.0333, "mean_absolute_difference_as_percent_of_the_mean_size": 0.6, "mean_absolute_difference_in_changes_between_members_as_percent_of_their_mean_size": null}, "HSE06 against r²SCAN": {"on_each_member's_sign": {"agree": 3, "disagree": 0}, "on_each_pair's_order": {"agree": 2, "disagree": 0, "too_close_to_tell": 1}, "mean_difference": 0.367, "mean_absolute_difference_as_percent_of_the_mean_size": 2.1, "mean_absolute_difference_in_changes_between_members_as_percent_of_their_mean_size": null}}}]}